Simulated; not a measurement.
{"formula": "Ca3AsN", "space_group": "Pnma", "property": "point defect", "of": {"defect": "interstitial As"}, "method": {"name": "r²SCAN supercell at one k-point, searched from several starting structures in PBEsol, corrected for its size, and set against HSE06's band edges", "program": "VASP 6.6.1, with our DFT code for the band edges and the permittivity, and pydefect 0.10.1 for the correction"}, "notes": ["Charges from +1 to −3 were calculated, in a supercell of 60 atoms whose images lie 9.5 Å apart. There, at one mean-value k-point, away from Γ, VASP relaxed 21 defect structures with PBEsol, and then, with r²SCAN, the best at each charge that the defect held. A relaxation stops, often at its first step in the second functional, once it is predicted to gain under 4 meV more in the first or 8 meV in the second, and that gain is counted. One that runs out of steps may have up to 50 meV left. The size correction (after Kumagai and Oba) uses a static permittivity of 23 to 26 by axis.", "Only its likeliest places were calculated, so a lower one may have been missed. Only the nearest neighbours are listed, so longer bonds may be left out.", "The remaining notes are on the crystal's structure and ground state.", "The gap in r²SCAN is typically 20 to 30% too narrow, by our tests."], "caution": "Some of these results are doubtful; see the notes after them.", "values": {"stable_charges": null, "transition_levels": null, "formation_energy_with_fermi_level_at_valence_band_top_eV": null, "formation_energy_with_fermi_level_in_mid_gap_eV": null}, "structure": {"cell": {"a": 6.699, "b": 9.502, "c": 6.701}, "sites": [["Ca", "4c", 0.0062, 0.25, 0.0396], ["Ca", "8d", 0.2186, 0.0204, 0.7186], ["As", "4c", 0.4834, 0.25, -0.0019], ["N", "4a", 0, 0, 0]], "relaxed_in": "r²SCAN", "starting_structure": "a measured one from the Crystallography Open Database"}, "ground_state": {"method": "r²SCAN", "program": "our DFT code", "energy_above_hull_meV_per_atom": 0, "magnetic_order": "none"}, "notes_on_the_results": {"notes": ["The band edges are HSE06's, by our DFT code, 1.7 eV apart. Aligned by the mean electrostatic potential, HSE06's valence-band top lies 0.32 eV below r²SCAN's, and its conduction-band bottom 0.13 eV above r²SCAN's, whose gap is 1.25 eV with the supercell's settings. Unless it is said below, a deep level stays put while those edges move, so its depth changes by that edge's shift.", "The defect's levels aren't settled, since at a charge of −3 the whole cell rearranged. Started from the same rearrangement, the perfect supercell gains nothing that matters in PBEsol, so the rearrangement is the defect's own, and reaches too far for this cell.", "The study goes on without counting those runs of the defect, so none of the numbers below is settled. That leaves no calculated state at a charge of −3, though one there may be stable. It may lie far lower, so any formation energy below may be far too high, and any charge beyond those that were calculated is a guess. As the Fermi level rises through the gap, the defect's charge goes from 0 to −1. (0/−1) isn't settled: at a charge of 0, the search for a trapped hole found only one that has at most a quarter of its orbital on any one atom, and whose depth this method can't give. It isn't known whether the defect can turn positive.", "At a charge of −1, it has 1 As at 2.40 Å and 4 Ca at 2.88 to 2.90 Å, and one As atom has moved 1.3 Å away from it.", "Formation energy, not settled: 1.85 eV with the Fermi level in mid-gap (2.69 eV or less at the valence-band top and 1.00 eV at the conduction-band bottom), under the conditions of growth that favour the defect most, with a chemical potential, counted from the element at 0 K, of −1.43 eV for As, in equilibrium with N₂ gas at 1000 K and 1 bar and solid Ca₃As₂ from our own calculations. Under the conditions that favour it least, it costs 2.36 eV more.", "At a charge of +1, −1 and −3 at least one starting structure didn't settle, or rearranged the whole cell, and is left out.", "These further numbers aren't settled. A state at a charge of 0 isn't counted, since a carrier might trap itself more deeply. If it is counted, then by r²SCAN's own states, at +1, 0 and −1, (0/−1) lies 0.30 eV above the valence-band top. At a charge of 0 the search for a trapped hole found one that is bound by 0.21 eV, but only 19% of it lies on its leading atom. The distortion that traps the hole costs 0.52 eV, so that its light would peak at 0.97 eV."], "on_the_method": {"known_error": "This sort of defect wasn't checked systematically, but donors' levels deeper than 0.1 eV were 0.4 eV from measured ones on average, and anion vacancies' 0.6 eV; formation energies were 0.5 eV off for Schottky and Frenkel pairs, nearly all in halides, and a like calculation of neutral oxygen vacancies was 0.8 eV off."}}, "run_times": {"this_property": ["Our DFT code, r²SCAN single point (20 atoms, 24 k-points): 12 s on 4 vCPUs (Intel Xeon).", "Our DFT code, HSE06 single point (20 atoms, 32 k-points): 69 s on 32 vCPUs (Intel Xeon).", "Our DFT code, r²SCAN single point with band energies (20 atoms, 54 k-points, bands at 4 k-points): 23 s on 4 vCPUs (Intel Xeon).", "Our DFT code, r²SCAN DFPT Γ-point phonons, permittivity and Born charges with their ground state (20 atoms, 72 k-points, further k-points of its own for the field's response): 3.4 min on 16 vCPUs (AMD EPYC).", "pydefect, finite-size charge corrections, 27 runs: 2 to 3 s each on 4 vCPUs (AMD EPYC), summing to 70 s.", "Its runs, timed or not, include those on the perfect crystal, and any on an element, but not those behind its hull of competing phases."]}}